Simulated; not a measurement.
{"material": "Cmcm YSi(001) on P6₃/mmc Ho(10-11)", "family": "joints between two conductors", "design": {"substrate": "Ho", "film": "YSi", "fit": 1}, "method": "One abrupt interface between two stoichiometric slabs in vacuum, at 0 K, with the film strained to the substrate. Indices are on the axes of each space group's standard setting. Each crystal was relaxed beforehand in r²SCAN+rVV10 in VASP. The learned potential PET-MAD ranked its faces and endings, and with D3 chose the arrangement, and but for magnetic metals and some other magnets set the film's thinning and inner displacements and each slab's far face, which DFT holds as they are. r²SCAN+rVV10 in our DFT code (PAW, 480 eV, dipole correction) relaxed up to 6 Å on each side of the interface, and the same atoms of each slab alone, for up to three pairs of endings. The values are those of the pair with the highest work of separation less the cost of its two cuts, which is the potential's less what the bare slabs gain in DFT.", "check_against_measurements": {"summary": "The works were compared with published values for 30 pairs. The 6 pairs of solid elements, whose values rest on estimated surface energies, were 0.27 J/m² off (root mean square), but the 24 of a metal on a carbide, nitride or boride, mostly measured as liquid drops and then raised by 28% (the median by which the solid metals' calculated surface energies exceed their liquids' measured surface tensions), were 1.3 J/m² too high on average, and their differences hardly beat predicting none (1.15 against 1.26 J/m²). The work functions of 41 faces, nearly all of elements, were 0.31 eV off, and 0.11 eV too low on average. Works between other compounds, and the distance, are unchecked. About a fifth of the library was added after this comparison: most of its magnets, ordered alloys and semimetals, every crystal of over 24 atoms, and those with Pr, Nd or a noble gas.", "properties": {"work of separation": {"bar": "missed, with an error in a change of 1.18 J/m², against a bar of 0.45 and 1.44 for predicting no change", "least_change_taken_as_resolved": "1.45 J/m²"}, "contact potential": {"bar": "missed, with an error in a change of 0.41 eV, against a bar of 0.30 and 0.82 for predicting no change", "least_change_taken_as_resolved": "0.45 eV"}}}, "known_limit": "Where our DFT code holds a lanthanide's 4f shell in the core, it uses pslibrary's PAW files with an added f projector. That projector was set by agreement with VASP, so a repeat in VASP isn't wholly independent.", "warnings": ["The 4f electrons of Ho are held in the core, as for a trivalent atom, by pslibrary's PAW files with an added f projector that was set by agreement with VASP.", "Nothing tests how far the two crystals would react in time, or whether this interface could be grown. Other faces, endings or oxygen contents can give very different values."], "substrate": {"formula": "Ho", "space_group": "P6_3/mmc", "lattice_lengths_A": [3.595, 3.595, 5.544], "face": "(10-11)", "cells_in_the_ending": 1, "outer_planes_before_relaxing": "Ho, Ho at 0.5 Å, Ho at 2.7 Å", "bare_work_function_eV": 3.29}, "film": {"formula": "YSi", "space_group": "Cmcm", "lattice_lengths_A": [4.276, 10.526, 3.837], "face": "(001)", "cells_in_the_ending": 1, "outer_planes_before_relaxing": "YSi, YSi at 1.9 Å", "on_the_relaxed_bare_face": "each element's outermost atom lies at a depth of 0.0 Å for Si and 0.0 Å for Y", "note": "The lattice lengths are the unstrained crystal's, and the bare levels the strained film's.", "bare_work_function_eV": 3.22}, "fit": "3 cells of YSi(001) on 3 of Ho(10-11), with [3-10] along [1-10-1], in 68.6 Å² and 66 atoms; the film is strained by +2.5% and −0.9% in the plane and +0.2% along its normal", "values": {"work_of_separation_J_per_m2": 2.07, "shortest_distance_across_A": 2.81, "contact_potential_eV": -0.07}, "standard_errors": {}, "definitions": {"work_of_separation_J_per_m2": "The energy to part the interface into two relaxed slabs, with the film still strained.", "shortest_distance_across_A": "The shortest distance between an atom of the substrate and one of the film.", "contact_potential_eV": "The film's work function less the substrate's, on the bare faces that join."}, "search": ["the learned potential PET-MAD, with D3's dispersion, relaxed 32 placings, and has a work of separation of 2.12 J/m² for this one", "Ho ends, before relaxing and in one cell of its face, in Ho, Ho at 0.5 Å, Ho at 2.7 Å", "YSi ends, before relaxing and in one cell of its face, in YSi, YSi at 1.9 Å", "the potential has no spin, and was given Y in place of Ho"], "other_endings": [], "bonding": "shortest distance across 2.81 Å (Si–Ho, the film's atom first); contacts within 1.17 times their covalent radii and 0.7 Å of both atoms' shortest: Si–Ho 11.7 per nm² at 2.81–3.12 Å, Y–Ho 8.8 per nm² at 3.04–3.47 Å", "structure": {"cell_A": [[-5.392, -6.358, 0.0], [5.392, -6.358, 0.0], [0.0, 0.0, 38.4]], "symbols": "Ho Ho Ho Ho Ho Ho Ho Ho Ho Ho Ho Ho Ho Ho Ho Ho Ho Ho Ho Ho Ho Ho Ho Ho Ho Ho Ho Ho Ho Ho Y Si Y Si Y Si Y Si Y Si Y Si Y Si Y Si Y Si Y Si Y Si Y Si Y Si Y Si Y Si Y Si Y Si Y Si", "substrate_atoms": 30, "positions_from_the_learned_potential_A": [[-1.79, -5.35, 7.5], [3.59, -8.29, 7.94], [0.0, -3.86, 10.13], [-0.0, -0.45, 10.6], [-1.8, -2.35, 12.96], [-0.0, -5.27, 13.41], [-0.05, -0.84, 15.84], [-1.8, -3.81, 16.08], [-0.11, -5.69, 18.35], [-0.17, -2.5, 18.9], [1.8, -5.35, 7.5], [-3.6, -8.29, 7.94], [-1.8, -10.22, 10.13], [-1.8, -6.8, 10.6], [1.8, -2.35, 12.96], [3.59, -5.27, 13.41], [-1.79, -7.24, 15.78], [1.87, -3.8, 16.27], [3.79, -5.66, 19.11], [-1.61, -8.5, 19.22], [0.0, -11.7, 7.5], [-0.0, -8.29, 7.94], [1.8, -10.22, 10.13], [1.8, -6.8, 10.6], [0.0, -8.71, 12.96], [-3.59, -5.27, 13.41], [1.81, -7.16, 15.66], [-0.01, -10.15, 16.27], [-3.54, -5.79, 18.53], [1.89, -8.43, 18.69], [4.26, -5.94, 30.88], [-3.18, -5.94, 30.9], [1.31, -10.18, 29.0], [-1.76, -10.18, 28.97], [4.36, -5.95, 27.05], [-3.34, -5.94, 27.04], [1.32, -10.18, 25.12], [-1.76, -10.19, 25.16], [4.33, -5.96, 23.23], [-3.31, -5.92, 23.2], [1.18, -10.23, 21.37], [-1.87, -10.22, 21.45], [-1.13, -8.06, 30.88], [2.22, -8.06, 30.9], [1.31, -5.95, 29.0], [-1.76, -5.94, 28.97], [-1.03, -8.07, 27.05], [2.06, -8.06, 27.04], [1.3, -5.97, 25.14], [-1.74, -5.93, 25.13], [-1.06, -8.05, 23.2], [2.03, -8.07, 23.18], [1.23, -5.91, 21.41], [-1.88, -6.03, 21.08], [-1.13, -3.82, 30.88], [2.22, -3.82, 30.9], [1.31, -1.71, 29.0], [3.64, -8.06, 28.97], [-1.03, -3.83, 27.05], [2.06, -3.82, 27.04], [1.31, -1.69, 25.14], [3.64, -8.08, 25.13], [-1.07, -3.82, 23.11], [2.0, -3.83, 23.31], [1.26, -1.68, 21.52], [3.48, -7.98, 21.17]], "relaxed_positions_A": [[-1.79, -5.35, 7.5], [3.59, -8.29, 7.94], [0.0, -3.86, 10.13], [-0.0, -0.45, 10.6], [-1.8, -2.35, 12.96], [0.0, -5.27, 13.41], [-0.08, -0.85, 15.77], [-1.83, -3.75, 16.0], [-0.25, -5.61, 18.28], [-0.18, -2.46, 18.76], [1.8, -5.35, 7.5], [-3.6, -8.29, 7.94], [-1.8, -10.22, 10.13], [-1.8, -6.8, 10.6], [1.8, -2.35, 12.96], [3.59, -5.27, 13.41], [-1.78, -7.21, 15.71], [1.81, -3.78, 16.18], [3.8, -5.66, 18.84], [-1.61, -8.48, 19.0], [0.0, -11.7, 7.5], [-0.0, -8.29, 7.94], [1.8, -10.22, 10.13], [1.8, -6.8, 10.6], [0.0, -8.71, 12.96], [-3.59, -5.27, 13.41], [1.78, -7.11, 15.6], [-0.01, -10.14, 16.14], [-3.59, -5.83, 18.35], [1.82, -8.41, 18.55], [4.31, -5.95, 30.69], [-3.12, -5.95, 30.72], [1.36, -10.19, 28.82], [-1.7, -10.19, 28.79], [4.41, -5.95, 26.87], [-3.28, -5.95, 26.85], [1.39, -10.18, 24.92], [-1.69, -10.19, 24.97], [4.4, -5.96, 22.99], [-3.24, -5.93, 22.99], [1.24, -10.23, 21.16], [-1.82, -10.24, 21.19], [-1.08, -8.07, 30.69], [2.27, -8.07, 30.72], [1.36, -5.95, 28.82], [-1.7, -5.95, 28.79], [-0.98, -8.07, 26.87], [2.11, -8.07, 26.85], [1.38, -5.96, 24.93], [-1.67, -5.94, 24.93], [-0.99, -8.06, 22.95], [2.1, -8.06, 22.96], [1.28, -5.88, 21.18], [-1.88, -6.07, 20.88], [-1.08, -3.83, 30.69], [2.27, -3.83, 30.72], [1.36, -1.71, 28.82], [3.69, -8.07, 28.79], [-0.98, -3.83, 26.87], [2.11, -3.83, 26.85], [1.39, -1.7, 24.93], [3.7, -8.08, 24.94], [-1.03, -3.82, 22.86], [2.1, -3.84, 23.09], [1.3, -1.71, 21.31], [3.51, -7.93, 20.96]], "largest_force_eV_per_A": 0.025}, "run_times": ["structure search with the learned potential PET-MAD and D3 (66 atoms): 87 s on 16 vCPUs (AMD EPYC).", "r²SCAN+rVV10 relaxation of a slab in our DFT code, 3 runs (30 to 66 atoms): 29 to 151 s each on 16 vCPUs (AMD EPYC).", "r²SCAN+rVV10 single point of a slab in our DFT code, 3 runs (30 to 66 atoms): 17 to 98 s each on 16 vCPUs (AMD EPYC)."]}